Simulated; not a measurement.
{"formula": "LiTl3Co2Cl8", "space_group": "P-3m1", "property": "electric field gradients and quadrupole couplings", "method": {"name": "r²SCAN+U+rVV10 (U = 2.3 eV on Co)", "program": "dft", "known_error": "In our tests on 74 crystals, none a known magnet or with a U, 83 quadrupole couplings lay typically 10% from the measured ones, but small ones can be far off, and in four salts with nearly degenerate d orbitals Fe's Mössbauer splittings were mostly 1.6 to 3 times too large."}, "notes": ["The gradients are for atoms at rest. Vzz is the tensor's principal value of largest size. A coupling is the size of eQVzz/h, for the isotope's tabulated quadrupole moment Q (Stone, IAEA, INDC(NDS)-0833, 2021). A site's number counts its element's sites in the structure's order.", "Spin–orbit coupling is left out, which can move the gradients at and beside Tl. In our tests it moved some heavy elements' by next to nothing, and Bi's in Bi₂Se₃ by over half.", "We haven't compared a gradient at Tl1 and Tl2 with measurement, so the known error doesn't cover it.", "The gradients are those of the magnetic state, whose order, uneven filling of the orbitals or slight distortion can give a site a gradient or an asymmetry that the structure's symmetry forbids. Where it makes a site's atoms differ, the largest is given. An NQR line leaves out the hyperfine field of that order, which would split it.", "The remaining notes are on the crystal's structure and ground state.", "In our tests on five chlorides and bromides, the gap in r²SCAN with a U was up to 1.5 eV too narrow.", "r²SCAN+U+rVV10 can choose the wrong magnetic order, or give one to a crystal that really has none."], "caution": "The crystal's structure or ground state is in some doubt; see the notes after the results.", "values": {"sites": {"Li": {"Vzz_1e21_V_per_m2": -0.011, "asymmetry": 0.02, "isotope": "7Li", "quadrupole_coupling_size_MHz": 0.011, "highest_NQR_line_MHz": 0.005}, "Tl1": {"Vzz_1e21_V_per_m2": -8.35, "asymmetry": 0.0}, "Tl2": {"Vzz_1e21_V_per_m2": -7.76, "asymmetry": 0.0}, "Co": {"Vzz_1e21_V_per_m2": 0.9, "asymmetry": 0.02, "isotope": "59Co", "quadrupole_coupling_size_MHz": 9.09, "highest_NQR_line_MHz": 1.95}, "Cl1": {"Vzz_1e21_V_per_m2": 10.8, "asymmetry": 0.0, "Vzz_axis": "along c (towards a neighbouring Co)", "isotope": "35Cl", "quadrupole_coupling_size_MHz": 21.3, "highest_NQR_line_MHz": 10.6}, "Cl2": {"Vzz_1e21_V_per_m2": 7.61, "asymmetry": 0.21, "Vzz_axis": "along its bonds to Co and Li", "isotope": "35Cl", "quadrupole_coupling_size_MHz": 15.0, "highest_NQR_line_MHz": 7.57}}}, "structure": {"cell": {"a": 6.938, "c": 8.803}, "sites": [["Li", "1a", 0, 0, 0], ["Tl", "1b", 0, 0, 0.5], ["Tl", "2d", "1/3", "2/3", 0.121], ["Co", "2d", "1/3", "2/3", 0.71], ["Cl", "2d", "1/3", "2/3", 0.457], ["Cl", "6i", 0.1611, 0.8389, 0.8152]], "relaxed_in": "r²SCAN+U+rVV10 (U = 2.3 eV on Co)", "starting_structure": "a calculated one from the Alexandria database"}, "ground_state": {"method": "r²SCAN+U+rVV10", "program": "dft", "energy_above_hull_meV_per_atom": 47, "magnetic_order": "antiferromagnetic"}, "notes_on_the_results": {"notes": ["By Löwdin's projections, Cl1's p orbital along the axis of Vzz holds 1.73 electrons, and the two across it 1.93 each on average; Cl2's p orbital along the axis of Vzz holds 1.81 electrons, and the two across it 1.88 each on average. These counts move charge from anions to cations, so they compare only between sites with like neighbours, and to about 0.03 electron. In our tests an imbalance of under 0.2 electron followed the gradient poorly.", "The remaining notes are on the crystal's structure and ground state.", "The electrons with a U may settle in several states, and this is the lowest that a search found in this cell."]}, "run_times": {"this_property": ["r²SCAN+U+rVV10 single point with electric field gradients (28 atoms, 72 k-points, spin-polarised): 72 s on 16 vCPUs (Intel Xeon).", "r²SCAN+U+rVV10 single point (28 atoms, 72 k-points, spin-polarised): 1.7 min on 16 vCPUs (Intel Xeon).", "Together these used 46 vCPU-minutes."]}}